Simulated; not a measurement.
{"material": "amorphous Sn₄₆In₂₇Hf₁₆Ga₁₁ oxide", "nominal_atomic_percent": {"Ga": 3.91, "Hf": 5.69, "In": 9.61, "O": 64.41, "Sn": 16.37}, "how_its_cells_were_made": "The learned potential PET-MAD-S 1.6 cooled 6 melts of about 103 atoms (starting temperature 3500 to 4000 K) at 78 to 88 K/ps, with its pressure corrected to DFT's, to 45% of their starting temperature, and then to 300 K in a few ps. VASP, in r²SCAN+rVV10 without spin, then relaxed each glass's atoms and volume at 0 K. Springs kept the hot anions from pairing. So fast a quench leaves more disorder than a real glass has, and the composition may really crystallise or unmix.", "cells": 6, "density": {"method": "The volume that VASP's r²SCAN+rVV10 gave after the learned potential's quench.", "known_error": "It was 4% from the measured density (root mean square) in 45 oxide glasses and dense films.", "g_per_cm3": 6.99}, "thermal_conductivity": {"method": "Calculated by the harmonic theory of Allen and Feldman, in r²SCAN+rVV10 without spin, by our plane-wave PAW DFT code. That relaxed each cell's atoms again at its volume, to 0.003 eV/Å, and found its force constants by perturbation theory, at 500 eV and Γ. They were interpolated to 4×4×4 wavevectors, with the long-ranged forces of the Born charges. A mode's diffusivity sums its couplings to the others by the heat flux, and we gave that sum's delta function a Gaussian's standard deviation of 1 to 1.1 meV, which is four spacings of the lower half of the modes. The modes have Bose–Einstein statistics, and the structure is frozen at every temperature. Anharmonicity, the long free paths of sound waves, any electrons' heat and a film's interfaces are left out.", "known_error": "It usually reads low, and it failed its check on films. For about 55 bulk oxide glasses at room temperature, it gave a median 0.8 of the measured value, and 0.65 to 1.1 for eight in ten. About a quarter of those were measured as diffusivities, which we multiplied by our own heat capacities. For 19 oxide and nitride films the median was 0.8 too, but that range was 0.5 to 1.6, and it predicted the changes between one laboratory's films no better than assuming none. In–Zn and In–Ga–Zn oxides read 0.45 to 0.75, and no oxide of Hf or Zr could be checked. Other temperatures are nearly unchecked, and the cold values can be much lower still, as Si₃N₄'s was at 100 K.", "numerical_tests": "In tests on three to fourteen oxide cells each, other k-points, a higher cutoff or HSE06 moved the value at 300 K by under 2%. Twice the atoms moved Al₂O₃'s by 2%, and SiO₂'s by −1 ± 8%. VASP's force constants, with our own sum, agreed within 3% in two cells.", "cautions": ["Some of these results are doubtful; see the notes after them."], "at_300_k_w_per_m_k": 0.799, "its_standard_error_over_the_cells": 0.01, "by_cell_at_300_k_w_per_m_k": {"1": 0.791, "2": 0.801, "3": 0.753, "4": 0.788, "5": 0.854, "6": 0.804}, "thermal_diffusivity_at_300_k_mm2_per_s": 0.322, "by_temperature_w_per_m_k": {"100 K": 0.423, "150 K": 0.568, "200 K": 0.673, "250 K": 0.746, "300 K": 0.799, "400 K": 0.863, "500 K": 0.898, "600 K": 0.919}, "notes_on_the_results": {"cautions": ["In cells 1 and 2, some interpolated modes away from Γ are imaginary, and are left out."]}}, "minimum_thermal_conductivity": {"method": "Cahill and Pohl's formula, for comparison, with the speeds of sound from Voigt's averages of VASP's r²SCAN+rVV10 elastic constants. For those a learned potential proposed how the ions follow a strain.", "known_error": "For about 75 oxides and nitrides, the value at 300 K was a median 1.0 times the measured one, and 0.7 to 1.6 for eight in ten. Such cells' Young's moduli average about a fifth under the measured ones, so the speeds are probably a tenth low.", "longitudinal_and_transverse_speeds_km_per_s": [5.01, 2.6], "at_300_k_w_per_m_k": 0.93, "at_high_temperature_w_per_m_k": 1.0}, "thermodynamics": {"method": "Our harmonic sums over the same r²SCAN+rVV10 modes of our DFT code, at constant volume.", "known_error": "They weren't checked against measurements. They leave out anharmonicity, expansion, the glass transition and the configurational entropy.", "heat_capacity_j_per_g_k": {"100 K": 0.151, "150 K": 0.224, "200 K": 0.281, "250 K": 0.323, "300 K": 0.354, "400 K": 0.394, "500 K": 0.416, "600 K": 0.429}, "vibrational_entropy_at_300_k_j_per_k_and_mole_of_atoms": 20.4, "zero_point_energy_mev_per_atom": 66.6}, "vibrations": {"method": "Our sums over the same harmonic r²SCAN+rVV10 modes and Allen–Feldman diffusivities of our DFT code, with the cells pooled. A participation ratio is 1 where all atoms share a mode's energy equally.", "known_error": "They weren't checked against measurements. In four cells of various glasses, VASP's wavenumbers agreed within about 5 cm⁻¹ (root mean square). So small a cell describes the lowest band poorly, and overstates a localised mode's participation ratio.", "columns": ["per cent of the modes", "their mean diffusivity in mm²/s", "per cent of the conductivity at 300 K", "their mean participation ratio at Γ", "per cent of the infrared intensity at Γ, by the Born charges of every cell"], "by_wavenumber_per_cm": {"0 to 50": [1.6, 0.879, 5.8, 0.14, 0.2], "50 to 100": [7.9, 0.494, 15.6, 0.25, 1.0], "100 to 150": [10.5, 0.416, 17.2, 0.29, 1.9], "150 to 200": [9.5, 0.361, 13.2, 0.36, 4.3], "200 to 250": [9.2, 0.301, 10.2, 0.39, 6.4], "250 to 300": [7.9, 0.244, 6.8, 0.38, 8.1], "300 to 350": [6.3, 0.218, 4.6, 0.32, 9.0], "350 to 400": [6.2, 0.241, 4.6, 0.28, 12.4], "400 to 450": [6.4, 0.266, 4.9, 0.27, 12.9], "450 to 500": [6.3, 0.265, 4.5, 0.27, 11.4], "500 to 550": [5.9, 0.271, 3.9, 0.28, 11.1], "550 to 600": [5.5, 0.255, 3.2, 0.24, 6.6], "600 to 650": [5.0, 0.236, 2.4, 0.22, 5.3], "650 to 700": [4.8, 0.211, 1.8, 0.2, 4.3], "700 to 750": [3.9, 0.14, 0.9, 0.12, 3.0], "750 to 800": [2.2, 0.07, 0.2, 0.07, 1.3], "800 to 850": [0.8, 0.017, 0.0, 0.03, 0.6], "900 to 950": [0.1, 0.021, 0.0, 0.01, 0.2]}}, "dielectric_response": {"method": "Perturbation theory in r²SCAN+rVV10 by our DFT code, on a shifted 2×2×2 mesh, with the ions' part from the harmonic modes at Γ. One soft mode can dominate that part in a cell, so these are medians over every cell.", "known_error": "These weren't themselves checked against measurements. In 356 oxide cells both constants were a median 2% above those of a method in VASP, whose static constant erred by about 25% against measured oxides. That one was 1.6 to 1.8 times too high for five of nine films with much La or Zr, and only 0.4 to 0.6 of the four highest measured constants, those of Nb₂O₅, SrTa₂O₆, LaLuO₃ and a bismuth borate.", "electronic_dielectric_constant": 4.24, "static_dielectric_constant": 16.2, "mean_born_charges_e": {"Ga": 3.12, "Hf": 4.84, "In": 3.38, "O": -2.16, "Sn": 4.08}}, "run_times": ["r²SCAN+rVV10 relaxation, perturbation theory with a field and Allen–Feldman sums in our DFT code, 6 runs (101 to 104 atoms): 601 to 727 s each on 16 vCPUs (AMD EPYC)."]}